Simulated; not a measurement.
{"formula": "CdS", "space_group": "P6_3mc", "property": "Pockels effect", "method": {"name": "r²SCAN perturbation theory for χ⁽²⁾, the Raman tensors and the Born charges, and r²SCAN+rVV10 finite displacements for the vibrations at Γ, in a clamped cell at 0 K and at low optical frequency", "program": "The DFT code, with our own scripts for combining those by Veithen, Gonze and Ghosez's formula", "known_error": "In our tests on ten bulk crystals with gaps over 1.5 eV in r²SCAN, a main entry was typically 16% from the measured one and 0.6 to 1.3 times it, but three or four times off against films of AlN and GaN, and other entries were rougher."}, "notes": ["r is in Voigt's notation, with x along a and z along c. Symmetry gives the entries that aren't listed, and all change sign in the inverted crystal.", "Each largest value is over all polarisations of the light and directions of the field. The field's sense, which isn't given, is the one that makes r positive, and its parts' signs follow that.", "A field E changes the refractive index n by −n³rE/2.", "The remaining notes are on the crystal's structure and ground state.", "A crystal with this formula and space group has been made, but this one began from another, predicted structure, and needn't have the same arrangement of atoms.", "The gap in r²SCAN+rVV10 is typically 20 to 30% too narrow, by our tests."], "structure": {"cell": {"a": 4.139, "c": 20.245}, "sites": [["Cd", "2a", 0, 0, 0], ["Cd", "2b", "1/3", "2/3", 0.1665], ["Cd", "2b", "1/3", "2/3", 0.8332], ["S", "2a", 0, 0, 0.1252], ["S", "2b", "1/3", "2/3", 0.2917], ["S", "2b", "1/3", "2/3", 0.9584]], "relaxed_in": "r²SCAN+rVV10", "starting_structure": "a calculated one from the Alexandria database"}, "values": {"largest_r_pm_per_V": 3.39, "largest_n3r_pm_per_V": 43.3, "largest_n3r_over_the_permittivity_along_the_field_pm_per_V": 4.84, "of_the_largest_r": {"light_polarised": "along c", "field": "along c", "electrons_part_pm_per_V": 2.06, "ions_part_pm_per_V": 1.33, "clamped_permittivity_along_the_field": 8.94, "vibrations_that_give_most": [{"frequency_cm-1": 233, "part_pm_per_V": 1.33, "kinetic_energy": "78% on S and 22% on Cd"}]}, "r_pm_per_V": {"r33": -3.39, "r13": 1.74, "r51": 1.72}, "electrons_parts_pm_per_V": {"r33": -2.06, "r13": 1.08, "r51": 1.08}, "ions_parts_pm_per_V": {"r33": -1.33, "r13": 0.66, "r51": 0.64}, "refractive_indices_for_light_polarised": {"across c": 2.335, "along c": 2.338}}, "measured": ["Measured on CdS (hexagonal, P63mc): refractive index 2.336 (at 1000 nm, in the basal plane).", "Measured on CdS (greenockite, P63mc): refractive index 2.529 (at 589 nm, along c, 293 K).", "Measured on CdS (greenockite, P63mc): refractive index 2.506 (at 589 nm, in the basal plane).", "Measured on CdS (phase not stated): refractive index 2.48 (along c, hexagonal 6mm).", "Measured on CdS (hexagonal, P63mc): refractive index 2.506 (at 589 nm, in the basal plane, 298 K).", "Measured on CdS (hexagonal, P63mc): refractive index 2.336 (single crystal, at 1150 nm, along c)."], "ground_state": {"method": "r²SCAN+rVV10", "program": "dft", "energy_above_hull_meV_per_atom": 0, "magnetic_order": "none"}, "notes_on_the_results": {"notes": ["The electrons' response keeps r²SCAN's own gap, which is about 1.6 eV on its k-mesh, though a mesh can miss the band edges. The cell is clamped, as above its acoustic resonances, so the part that a piezoelectric strain adds is left out.", "The product n³r is largest for about the same light and field as r.", "The ratio of n³r to the clamped permittivity along the field is largest for about the same light and field as r."]}, "run_times": {"this_property": ["r²SCAN DFPT Raman tensors and χ⁽²⁾ with their ground state (12 atoms, 72 k-points, 432-point k-mesh for the density and further k-points of its own for the field's response): 5.5 min on 16 vCPUs (AMD EPYC).", "r²SCAN+rVV10 finite-difference Γ-point phonons with their ground state (12 atoms, 98 k-points): 78 s on 16 vCPUs (AMD EPYC).", "r²SCAN DFPT permittivity and Born charges with their ground state (12 atoms, 98 k-points, 200-point k-mesh for the density and further k-points of its own for the field's response): 51 s on 16 vCPUs (AMD EPYC).", "Together these used 2.1 vCPU-hours."]}}